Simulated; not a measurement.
{"subject": "Segregation of Re to the coincidence interface of Mo(110) with N-terminated WC-type TaN(0001)", "series": ["Guests at the coincidence interface of Mo(110) with N-terminated WC-type TaN(0001), in which the guest changes", "Re at the interfaces of Mo (bcc), in which the other material or the faces that meet changes"], "method": "Plane-wave PAW r²SCAN, at a cutoff of 510 eV, with no spin–orbit coupling, zero-point energy or entropy. The periodic cell has 187 sites and one guest for every 1.05 nm² of the interface, 7.7 Å from its images. Its size is fixed, and its second interface, whose atoms are held, is 12.6 Å away across the Mo. The learned potential PET-MAD proposed forms at the interface from 44 starts. r²SCAN relaxed 8 of those forms, mostly the likeliest to be lowest. The perfect crystal, in a cell of 128 sites, was searched likewise. The starts had the guest both on sites and in holes, and an atom that it replaces goes to the perfect crystal. A guest beside a vacancy wasn't tried, and a large one may lie lower there. Nor was it tried on the sites of the TaN or inside that, where it may lie lower. Relaxations ran to 0.015 eV/Å, looser than the program's default, on 3 k-points with a Gaussian smearing of 0.25 eV. Each energy is a single point on 24 k-points, at a smearing of 0.15 eV, with a search for lower electronic states, extrapolated to no smearing. In those the program solves a few k-points and interpolates to the rest, which isn't its default, and the search's trials take a coarser mesh. The other cells' meshes are about as dense. The other methods are such single points on r²SCAN's lowest structures, scaled to their own volume of Mo: PBEsol (480 eV, lengths × 0.9932) and RPBE (480 eV, lengths × 1.008). Neighbours are an element's atoms up to 1.25 times as far as its nearest. A segregation energy is a form's energy less that of the guest's lowest form in the perfect crystal, so a negative one means that the interface binds it. Whether the guest would dissolve or precipitate isn't tested.", "known_errors": "In our tests on 6 cases at interfaces, twice the area moved the lowest segregation energy by 0.04 eV on average (8% of the mean size, and at most 0.11 eV), and the change in the work of separation by 0.07 eV on average (8% of the mean size, and at most 0.18 eV). Harder searches on other potentials found a form over 0.05 eV lower, in the bulk or at the interface, in none of 20 random cases, and on the faces in 4 of 20. None of those tests had a compound wire or SiO2. ", "lab_check": "Too few measurements could be compared to pass or fail our segregation energies at interfaces. Against the only one, a loosely measured enthalpy at Al's interface with Al₂O₃, r²SCAN bound the guest too weakly, by 57% of the measured size.", "clean_interface": {"method": "r²SCAN", "surface_cells_of_wire_and_partner": [15, 14], "angle_between_their_shortest_lattice_vectors_deg": 0.4, "wire_strain_percent": 0, "partner_principal_strains_percent": [1.4, -0.7], "wire_thickness_A": 12.6, "partner_thickness_A": 10.1, "wire_atoms_in_a_full_layer": 15, "wire_atoms_added_at_the_interface": -1, "wires_outer_layers": [{"atoms": 14, "spacing_from_the_partners_first_layer_A": 1.42}], "pairs_across_the_interface": {"Mo-N": {"shortest_A": 2.14, "within_2.7_A": {"pairs_per_nm2": 39.9, "mean_A": 2.22}}, "Mo-Ta": {"shortest_A": 2.81, "within_3.89_A": {"pairs_per_nm2": 13.3, "mean_A": 2.83}}}, "work_of_separation_J_m2": 5.68, "parted_face": "The faces keep the interface's own arrangement or number of atoms, so they aren't both perfect.", "work_of_adhesion_against_a_perfect_face_J_m2": 5.22, "work_of_parting_one_layer_within_the_wire_J_m2": 5.94, "found_by": "learned potentials' searches over translations and the number of the wire's atoms, with the lowest forms relaxed in r²SCAN. The orientation and termination were chosen, and the interface was kept sharp."}, "in_the_perfect_crystal": [{"form": "in place of Mo", "r²SCAN": {"site_without_the_guest": {"neighbours": "14 Mo at a mean 2.91 Å", "Voronoi_volume_A3": 15.6}, "guest_to_neighbours_A": {"Mo": [2.72, 2.72, 2.72, 2.73, 2.73, 2.73, 2.73, 2.73, 3.14, 3.14, 3.14, 3.14, 3.14, 3.14]}, "guest_Voronoi_volume_A3": 15.6, "largest_move_of_the_host_A": 0.01, "guest_Bader_charge_e": -0.83, "guest_Hirshfeld_moment_muB": 0.0}, "PBEsol": {"guest_Hirshfeld_moment_muB": 0.0}, "RPBE": {"guest_Hirshfeld_moment_muB": 0.0}}], "at_the_interface": [{"form": "in place of Mo, 3.0 Å from the plane", "such_places_per_nm2": 0.95, "r²SCAN": {"site_without_the_guest": {"neighbours": "13 Mo at a mean 2.88 Å", "Voronoi_volume_A3": 15.8}, "guest_to_neighbours_A": {"Mo": [2.67, 2.68, 2.72, 2.72, 2.73, 2.73, 2.76, 2.9, 2.92, 3.1, 3.13, 3.14, 3.15]}, "guest_Voronoi_volume_A3": 15.7, "largest_move_of_the_host_A": 0.02, "guest_Bader_charge_e": -0.79, "guest_Hirshfeld_moment_muB": 0.0, "segregation_energy_eV": -0.28}, "PBEsol": {"guest_Hirshfeld_moment_muB": 0.0}, "RPBE": {"guest_Hirshfeld_moment_muB": 0.0}}, {"form": "in place of Mo, 3.0 Å from the plane", "such_places_per_nm2": 0.95, "r²SCAN": {"site_without_the_guest": {"neighbours": "13 Mo at a mean 2.88 Å", "Voronoi_volume_A3": 15.8}, "guest_to_neighbours_A": {"Mo": [2.68, 2.69, 2.72, 2.72, 2.72, 2.73, 2.75, 2.84, 2.96, 3.09, 3.12, 3.13, 3.15]}, "guest_Voronoi_volume_A3": 15.6, "largest_move_of_the_host_A": 0.04, "guest_Bader_charge_e": -0.8, "guest_Hirshfeld_moment_muB": 0.0, "segregation_energy_eV": -0.26}}, {"form": "in place of Mo, 3.0 Å from the plane", "such_places_per_nm2": 0.95, "r²SCAN": {"site_without_the_guest": {"neighbours": "13 Mo at a mean 2.89 Å", "Voronoi_volume_A3": 16.0}, "guest_to_neighbours_A": {"Mo": [2.66, 2.69, 2.71, 2.72, 2.73, 2.74, 2.78, 2.83, 3.02, 3.12, 3.13, 3.15, 3.18]}, "guest_Voronoi_volume_A3": 15.8, "largest_move_of_the_host_A": 0.04, "guest_Bader_charge_e": -0.79, "guest_Hirshfeld_moment_muB": 0.0, "segregation_energy_eV": -0.25}}, {"form": "in place of Mo, 3.0 Å from the plane", "such_places_per_nm2": 0.95, "r²SCAN": {"site_without_the_guest": {"neighbours": "13 Mo at a mean 2.91 Å", "Voronoi_volume_A3": 16.2}, "guest_to_neighbours_A": {"Mo": [2.68, 2.69, 2.71, 2.72, 2.74, 2.75, 2.75, 2.81, 3.12, 3.14, 3.14, 3.17, 3.21]}, "guest_Voronoi_volume_A3": 16.0, "largest_move_of_the_host_A": 0.06, "guest_Bader_charge_e": -0.78, "guest_Hirshfeld_moment_muB": 0.0, "segregation_energy_eV": -0.19}}, {"form": "in place of Mo, 3.1 Å from the plane", "such_places_per_nm2": 0.95, "r²SCAN": {"site_without_the_guest": {"neighbours": "13 Mo at a mean 2.90 Å", "Voronoi_volume_A3": 15.9}, "guest_to_neighbours_A": {"Mo": [2.61, 2.66, 2.66, 2.67, 2.71, 2.73, 2.75, 3.05, 3.07, 3.1, 3.1, 3.18]}, "guest_Voronoi_volume_A3": 15.7, "largest_move_of_the_host_A": 0.03, "guest_Bader_charge_e": -0.81, "guest_Hirshfeld_moment_muB": 0.0, "segregation_energy_eV": -0.19}}, {"form": "in place of Mo, 3.0 Å from the plane", "such_places_per_nm2": 0.95, "r²SCAN": {"site_without_the_guest": {"neighbours": "13 Mo at a mean 2.91 Å", "Voronoi_volume_A3": 16.1}, "guest_to_neighbours_A": {"Mo": [2.63, 2.66, 2.66, 2.68, 2.71, 2.72, 2.74, 3.0, 3.09, 3.11, 3.18, 3.21, 3.25]}, "guest_Voronoi_volume_A3": 15.8, "largest_move_of_the_host_A": 0.07, "guest_Bader_charge_e": -0.79, "guest_Hirshfeld_moment_muB": 0.0, "segregation_energy_eV": -0.15}}, {"form": "in place of Mo, 3.0 Å from the plane (the roomiest site)", "such_places_per_nm2": 0.95, "r²SCAN": {"site_without_the_guest": {"neighbours": "13 Mo at a mean 2.92 Å", "Voronoi_volume_A3": 16.3}, "guest_to_neighbours_A": {"Mo": [2.66, 2.67, 2.69, 2.71, 2.72, 2.74, 2.79, 2.84, 3.14, 3.15, 3.18, 3.26]}, "guest_Voronoi_volume_A3": 16.1, "largest_move_of_the_host_A": 0.03, "guest_Bader_charge_e": -0.78, "guest_Hirshfeld_moment_muB": 0.0, "segregation_energy_eV": -0.13}}, {"form": "in place of Mo, 0.7 Å from the plane (the tightest site)", "such_places_per_nm2": 0.95, "r²SCAN": {"site_without_the_guest": {"neighbours": "3 N at a mean 2.22 Å, 10 Mo at a mean 2.95 Å and 1 Ta at a mean 2.83 Å", "Voronoi_volume_A3": 13.5}, "guest_to_neighbours_A": {"N": [2.17, 2.21, 2.24], "Mo": [2.71, 2.72, 2.85, 2.88, 2.92, 2.94, 2.98, 3.01, 3.01, 3.37], "Ta": [2.84]}, "guest_Voronoi_volume_A3": 13.4, "largest_move_of_the_host_A": 0.03, "guest_Bader_charge_e": 0.15, "guest_Hirshfeld_moment_muB": 0.0, "segregation_energy_eV": 0.59}}], "lowest_form": {"segregation_energy_eV": {"r²SCAN": -0.28, "PBEsol": -0.29, "RPBE": -0.27}, "agreement": "The methods agree on the sign. In r²SCAN, PBEsol and RPBE the interface binds the guest. They span 0.02 eV, or 7% of the largest."}, "cohesion": {"method": "The cell is parted between its two materials by 13 Å of vacuum, with a dipole correction, and relaxed. The change in the work of separation is the guest's energy on the faces less that in its lowest form at the interface (Rice and Wang's measure), so a positive one strengthens it and a negative one embrittles it. This is ideal brittle parting, with no plasticity, and it matters only as far as the guest gathers there. r²SCAN relaxed 12 of the potential's forms on the faces. Some places that would also draw an added Mo atom out of the perfect crystal aren't counted for an added guest. The two materials stay joined at the cell's second interface.", "lab_check": "This sort missed its lab check, of the sign of a guest's effect on adhesion. With the guest in the lowest form that counted on either face, r²SCAN (in some cases r²SCAN+rVV10) had the right sign in 12 of 13 cases where it lowers a measured adhesion, and in 6 of 11 where it raises one (3 of 11 before we found values on oxides' faces unsound, and stopped counting them). With the guest kept on the wire's face those were 9 of 13 and 9 of 11. Most of the measurements are loose, and a bare face can be far more reactive than a real one.", "doubts": ["Some of these results are doubtful; see the notes after them."], "with_the_guest_on_the_face_of_the_wire": {"form": "in place of Mo, 2.1 Å beneath the outermost plane of the face of Mo", "r²SCAN": {"site_without_the_guest": {"neighbours": "13 Mo at a mean 2.88 Å", "Voronoi_volume_A3": 15.7}, "guest_to_neighbours_A": {"Mo": [2.6, 2.64, 2.68, 2.68, 2.73, 2.75, 2.76, 2.76, 3.08, 3.14, 3.14, 3.14, 3.17]}, "guest_Voronoi_volume_A3": 15.5, "largest_move_of_the_host_A": 0.03, "guest_Bader_charge_e": -0.78, "guest_Hirshfeld_moment_muB": 0.0, "change_in_work_function_eV": 0.01, "segregation_energy_eV": -0.11}, "PBEsol": {"guest_Hirshfeld_moment_muB": 0.0}, "RPBE": {"guest_Hirshfeld_moment_muB": 0.0}, "change_in_work_of_separation_eV_per_guest": {"r²SCAN": 0.17, "PBEsol": 0.2, "RPBE": 0.18}}, "with_the_guest_on_the_face_of_the_other_material": {"form": "added, 0.9 Å beyond the outermost plane of the face of TaN", "r²SCAN": {"guest_to_neighbours_A": {"N": [1.85, 1.86, 1.86]}, "largest_move_of_the_host_A": 0.21, "guest_Bader_charge_e": 1.42, "guest_Hirshfeld_moment_muB": 0.5, "change_in_work_function_eV": -0.82}, "PBEsol": {"guest_Hirshfeld_moment_muB": 0.0}, "RPBE": {"guest_Hirshfeld_moment_muB": 0.14}}, "notes_on_the_results": {"doubts": ["Relaxed again without the guest, the host of the form on the Mo ends in another form, 1.37 eV below the clean parted cell in r²SCAN. The guest's energies there count from that host. If it takes that form only once the guest has gone, they're too high by as much.", "In r²SCAN, on the faces, the final single point has forces of up to 0.37 eV/Å, so the form may lie somewhat lower.", "So its faces are metastable, and the value of a guest that disturbs them is unsure by up to about 1.5 eV."]}}, "structure": {"about": "The lowest form at the interface, relaxed in r²SCAN, in Å, from the guest outwards. The interface is normal to z.", "cell": [[0.0, 7.718, 0.0], [-13.643, 0.0, 0.0], [0.611, 1.803, 22.695]], "atoms": "Re 0.00 0.00 0.00; Mo -0.89 -1.21 -2.20; Mo -2.68 0.04 0.05; Mo -0.88 2.57 0.01; Mo 0.91 -2.56 -0.01; Mo 2.73 0.04 0.01; Mo 1.42 0.42 2.29; Mo 0.94 1.36 -2.21; Mo -1.48 1.00 2.28; Mo -0.52 -1.74 2.29; Mo -1.77 -2.54 0.03; Mo 1.84 -1.19 -2.24; Mo -1.80 1.36 -2.19; Mo 1.82 2.57 0.01; N -0.21 -0.14 3.72; Mo 0.44 3.22 2.30; Mo 2.43 -2.38 2.29; Mo -3.43 -1.30 2.29; Mo 0.03 -3.78 -2.21; Mo -3.63 -1.18 -2.18; Mo 3.65 -2.47 -0.04; Mo 0.03 0.10 -4.42; Mo -3.59 2.66 0.07; Mo 3.65 1.40 -2.27; N 1.71 2.03 3.71; N 2.69 -0.75 3.70; N -1.18 2.61 3.71; N 0.75 -2.90 3.72; Mo 3.43 2.51 2.28; N -3.10 0.36 3.71; N -2.14 -2.37 3.71; Mo 4.41 -0.37 2.28; Mo -2.46 3.72 2.29; Mo -4.51 -2.44 0.07; Mo -2.72 -3.77 -2.18; Mo -4.39 1.39 2.28; Mo -2.71 0.08 -4.38; Mo 0.94 -2.46 -4.45; Mo 2.74 -3.76 -2.27; Mo -0.88 2.65 -4.41; Mo 4.56 -1.16 -2.25; Mo -4.54 1.41 -2.18; Mo 2.75 0.15 -4.48; Ta 1.41 0.35 5.12; Mo 4.57 2.74 -0.07; Mo -1.79 -2.49 -4.40; Ta -1.50 0.91 5.13; Mo -5.43 0.18 0.06; Ta -0.53 -1.84 5.13; Mo 5.48 0.22 -0.03; Mo 1.84 2.71 -4.47; Ta 0.44 3.12 5.12; N 4.67 1.36 3.66; Ta 2.39 -2.42 5.11; Mo 3.66 -2.42 -4.48; Mo -3.63 2.66 -4.38; N 3.67 -3.55 3.69; Ta -3.45 -1.32 5.13; N -4.08 3.08 3.71; N -5.05 -1.92 3.71; N -0.21 -0.20 6.58; Ta 3.36 2.52 5.10; Mo 5.37 -3.18 2.28; Ta 4.34 -0.25 5.09; Ta -2.47 3.66 5.13; Mo -0.90 -1.17 -6.61; Mo -6.32 -0.95 2.26; Mo -4.54 -2.48 -4.41; Mo 6.38 -2.34 0.02; Mo -6.36 -1.15 -2.22; Mo -5.35 -3.64 2.27; N 5.66 -1.42 3.67; Ta -4.42 1.42 5.12; Mo 6.38 1.42 -2.24; Mo -6.34 2.79 0.05; Mo 0.92 1.45 -6.72; Mo 4.56 2.72 -4.49; Mo -5.45 -3.73 -2.19; Mo 6.34 1.76 2.26; Mo -1.81 1.36 -6.59; Mo 5.48 -3.73 -2.25; Mo -5.45 0.10 -4.42; Mo 1.86 -1.12 -6.72; Mo 5.47 0.13 -4.48; N 1.74 1.99 6.56; N -6.02 0.81 3.70; N 2.72 -0.78 6.55; N -1.18 2.55 6.58; N 0.76 -2.96 6.57; N -3.12 0.34 6.58; N -2.15 -2.41 6.58; Mo -3.64 -1.28 -6.61; Mo -0.01 -3.72 -6.69; Mo 3.68 1.45 -6.74; Ta 5.32 -3.02 5.09; Mo -2.72 -3.83 -6.60; Mo -4.54 1.28 -6.59; Ta 1.42 0.32 8.00; N 4.67 1.41 6.53; Mo 6.38 -2.45 -4.46; Mo 2.77 -3.69 -6.74; Ta -6.37 -0.81 5.10; Mo -6.36 2.69 -4.44; Ta -1.51 0.89 8.04; Mo 4.59 -1.14 -6.75; Ta -0.53 -1.87 8.03; Ta 6.30 1.93 5.09; N -4.09 3.09 6.57; N 6.65 3.55 3.68; N -5.07 -1.89 6.56; Ta -5.39 4.16 5.11; N 3.69 4.17 6.54; Ta 0.44 3.09 8.02; Ta 2.39 -2.44 7.99; N 5.65 -1.35 6.53; Mo 0.04 0.19 -8.82; Ta -3.45 -1.32 8.03; N -6.04 0.86 6.55; Ta 3.37 2.52 7.98; Ta 4.35 -0.24 7.97; Ta -2.48 3.65 8.04; Mo 0.96 -2.32 -8.84; Mo -2.63 -0.04 -8.81; Ta -4.43 1.44 8.01; Mo -6.33 -1.24 -6.71; Mo -1.69 -2.43 -8.82; Mo -0.95 2.70 -8.88; Mo 6.40 1.37 -6.72; Mo 2.77 0.35 -8.97; Mo -5.42 -3.84 -6.67; N -0.21 -0.22 9.45; Mo 5.50 -3.74 -6.74; Mo 1.81 2.84 -8.87; Mo -3.62 2.34 -8.76; N 1.75 1.97 9.42; N 2.73 -0.80 9.41; N -1.18 2.54 9.48; N 0.77 -2.98 9.44; N -3.14 0.35 9.47; N 6.62 3.61 6.54; Mo 3.73 -2.26 -8.99; N -2.16 -2.41 9.49; Ta 5.32 -3.00 7.97; Ta -6.37 -0.78 7.98; Mo -4.34 -2.83 -8.90; Ta 6.29 1.97 7.98; Mo -5.27 -0.18 -8.94; Mo 4.67 2.80 -8.99; Ta -5.40 4.19 8.00; N 4.68 1.41 9.40; Mo 5.61 0.10 -8.98; N 1.22 0.16 -10.55; N -1.71 0.73 -10.46; N -0.70 -2.04 -10.53; N -4.11 3.11 9.46; N -5.08 -1.86 9.44; N 0.26 2.93 -10.52; N 3.70 4.16 9.41; Ta 1.47 0.31 10.88; N 5.65 -1.35 9.40; N 2.18 -2.61 -10.53; Ta -1.49 0.89 10.95; Ta -0.51 -1.88 10.94; N 3.12 2.30 -10.46; N -3.87 -1.35 -10.41; Mo -6.21 2.49 -8.97; N 4.08 -0.45 -10.45; N -6.06 0.88 9.42; Ta 0.48 3.08 10.91; Mo 6.55 -2.57 -8.98; Ta 2.43 -2.46 10.87; N -2.83 -4.15 -10.35; Ta -3.48 -1.27 10.93; N -4.84 1.39 -10.41; Ta 3.40 2.49 10.85; Ta 4.36 -0.26 10.85; Ta -2.49 3.67 10.97; Ta -4.47 1.48 10.89; N 5.02 -3.18 -10.44; N 6.61 3.62 9.41; N 5.96 1.81 -10.43; N -6.72 -0.91 -10.42; N -5.78 -3.61 -10.42; Ta -6.41 -0.77 10.86; Ta 6.27 1.97 10.86; Ta -5.44 4.22 10.87; Ta 5.31 4.71 10.85"}, "run_times": ["relaxations with the learned potential PET-MAD, which propose the guest's sites, 3 runs (128 to 187 atoms): 66 to 237 s each on 16 vCPUs (AMD EPYC, Intel Xeon).", "r²SCAN relaxation, 14 runs (128 to 187 atoms): 151 to 1,862 s each on 8 vCPUs (AMD EPYC, Intel Xeon).", "r²SCAN single point, with a search for lower electronic states, in the DFT code, 4 runs (128 to 187 atoms): 35 to 198 s each on one H200.", "PBEsol stresses of the perfect crystal, for its lattice, in the DFT code (1 atoms): 5 s on 16 vCPUs (AMD EPYC).", "PBEsol single point, with a search for lower electronic states, in the DFT code, 3 runs (128 to 187 atoms): 28 to 43 s each on one H200.", "PBEsol single point, with a search for lower electronic states, in the DFT code (128 atoms): 269 s on 16 vCPUs (AMD EPYC).", "RPBE stresses of the perfect crystal, for its lattice, in the DFT code (1 atoms): 4 s on 16 vCPUs (AMD EPYC).", "RPBE single point, with a search for lower electronic states, in the DFT code, 3 runs (128 to 187 atoms): 18 to 50 s each on one H200.", "RPBE single point, with a search for lower electronic states, in the DFT code (128 atoms): 164 s on 16 vCPUs (AMD EPYC).", "r²SCAN single point, with a search for lower electronic states, in the DFT code, 14 runs (187 to 188 atoms): 59 to 279 s each on one H100.", "PBEsol single point, with a search for lower electronic states, in the DFT code, 6 runs (187 to 188 atoms): 29 to 60 s each on one H100.", "RPBE single point, with a search for lower electronic states, in the DFT code, 6 runs (187 to 188 atoms): 30 to 80 s each on one H100.", "r²SCAN relaxation (187 atoms): 22 s on one H200.", "r²SCAN relaxation, 15 runs (187 to 188 atoms): 21 to 37 s each on one H100."]}